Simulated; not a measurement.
{"formula": "TlCaCrF6", "space_group": "Imma", "property": "magnetic ground state among collinear orders", "method": {"name": "r²SCAN+U (U = 1 eV on Cr)", "program": "dft", "known_error": "On oxides and halides with a U in our tests, it told rightly whether a magnet has a net moment or is an antiferromagnet in 158 of 184, missed measured ordered moments by 0.3 μB on average, and gave an order to 10 of 11 that really have none. Its competing phases and elements may have used any of our builds. Put on one zero, their energies agreed within 0.13 meV per atom in nine of ten, but about one magnetic run in fifty ended in another state."}, "notes": ["The moments are spins alone, and a site's is that within a sphere whose radius is about 0.4 of its atom's shortest bond.", "The values with spin–orbit coupling rest on a further run, with no atom moved and the spins started along c. All the others leave it out.", "In our tests on five chlorides and bromides, the gap in r²SCAN with a U was up to 1.5 eV too narrow. We have tested no fluoride, whose gap may be several eV too narrow."], "caution": "Some of these results are doubtful; see the notes after them.", "values": {"magnetic_order": "ferromagnetic", "kind_of_order_is_decided_in_this_method": false, "net_moment_μB_per_formula_unit": 3.0, "magnetisation_T": 0.25, "site_moments_μB": {"Cr": 2.39}, "with_spin_orbit": {"sizes_of_spin_moments_μB": {"Cr": 2.39}, "net_spin_moment_μB_per_formula_unit": 3.0}, "without_it_on_the_same_k_points": {"sizes_of_spin_moments_μB": {"Cr": 2.39}, "net_spin_moment_μB_per_formula_unit": 3.0}, "list_of_orders": [{"order": "spins opposed in none of the Cr–Cr pairs at 3.65 Å and all at 6.30 Å", "energy_meV_per_magnetic_atom": -0.1}, {"order": "spins opposed in none of the Cr–Cr pairs at 3.65 Å and half at 6.30 Å", "energy_meV_per_magnetic_atom": 0.0}, {"order": "parallel spins", "energy_meV_per_magnetic_atom": 0}, {"order": "spins opposed in half of the Cr–Cr pairs at 3.65 Å and half at 6.30 Å", "energy_meV_per_magnetic_atom": 0.4}, {"order": "spins opposed in all of the Cr–Cr pairs at 3.65 Å and all at 6.30 Å", "energy_meV_per_magnetic_atom": 0.7}]}, "structure": {"cell": {"a": 7.3, "b": 7.616, "c": 10.028}, "sites": [["Tl", "4e", 0, 0.25, 0.6022], ["Ca", "4a", 0, 0, 0], ["Cr", "4c", 0.25, 0.25, 0.25], ["F", "4e", 0, 0.25, 0.1912], ["F", "4e", 0, 0.25, 0.8902], ["F", "16j", 0.2243, 0.074, 0.3821]], "relaxed_in": "r²SCAN+U (U = 1 eV on Cr)", "starting_structure": "a calculated one from the Alexandria database"}, "ground_state": {"method": "r²SCAN+U", "program": "dft", "energy_above_hull_meV_per_atom": 40}, "notes_on_the_results": {"notes": ["By their coarse meshes of k-points, the list's energies can be several meV off.", "The lowest orders that were compared lie within 1 meV per magnetic atom of each other, so in this method the crystal would order only below about 10 K, if at all, unless other pairs of spins couple more strongly.", "The magnetic order is undecided, since the lowest states are too close to rank with confidence. One of them has opposed spins and no net moment, and the values are for another. The pairs that F bridges at over 140° are Cr–F–Cr at 3.65 Å (144°).", "No state is clearly lower than this one, of those found from nine collinear starts. The list's distances and energies, per Cr, are from rougher runs with fewer k-points, on the structure relaxed from parallel spins. With the full k-points, and relaxed only where that promised a gain, the best other state lies 0.1 meV per Cr lower. That is so slight that parallel spins are shown by convention. The gap depends on the order: in r²SCAN+U and on the same k-points, another state, with opposed spins and no net moment, has a gap that is 0.17 eV wider. In the rougher runs, an opposed order at +0.7 meV per Cr has a gap in r²SCAN+U that is 0.47 eV wider than parallel spins'. The list leaves out further states, from +0.7 up."]}}